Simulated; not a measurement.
{"step": "CH3C(N)CH2O* + O* → CH3C(N)CHO* + OH*", "face": "Cu(111)", "about": "Part of a network of reactions for the thermal atomic layer deposition of Cu on itself. The slab was cut from the crystal at rev-vdW-DF2's lattice (a = 3.608 Å), and is 6.2 Å thick, with its lowest 50% of atoms held. In rev-vdW-DF2's tests of this slab with Cl, CO and an adatom, a finer k-mesh than the energies' moved an energy of adsorption by up to 0.02 eV (1.4%), a wider cell (where the site was the same) by 0.03 eV (2.2%), and more held layers by 0.04 eV (3.0%), where the percentages are of those energies' mean size.", "method": "Plane-wave PAW DFT in our DFT code. rev-vdW-DF2 made the structures and vibrations, from starts that learned potentials proposed, and r²SCAN+rVV10, optB88-vdW and RPBE are single points on those structures. optB88-vdW is close kin to rev-vdW-DF2, so their agreement shows little, and RPBE has no dispersion, so it binds large fragments too weakly. A star marks what is adsorbed. Each fragment is alone in its cell on a clean face, where a film that grows is crowded and rough. Energies are electronic, with no zero-point energy unless they say so. The slab is Cu64, with its lowest 32 atoms held, in a cell of 0.90 nm² by 25 Å, with a dipole correction. Its k-mesh is 2×2 shifted for structures and 4×4 shifted for energies, which are extrapolated from a Gaussian smearing of 0.2 eV. Each energy had a search for lower electronic states. rev-vdW-DF2's also tested for a magnet, and the other methods have spin only where it found one. Wavenumbers are with the slab held still, so by the reduced mass the stretch of a bond to one of its atoms is too low, by up to about half where that atom is much the lighter. Reactants and products are each at their lowest found, and apart, from runs that aren't among those timed here. Atoms count as bonded within 1.22 times the sum of their covalent radii plus 0.1 Å, and hollows of different stacking aren't told apart.", "search": "The learned potential PET-MAD began 18 scans and 40 guesses with the bonds half made, and refined the lowest, which it also tried at 24 other places. Another learned potential climbed from 32 copies of the lowest tops. DFT tried 4 of the lowest paths, and a lower one may exist. Moves between sites and conformers are taken to be faster than the step. One calculator jumped between all these structures, which is the likely cause of any warning on its trajectory's energy.", "known_errors": ["Against 15 barriers of small molecules on Ru, Rh, Ir and NiAl, derived from measurements (three are those of functionals that match molecular beams, one of them RPBE), the mean absolute error was 0.41 eV (46% of the mean size) in rev-vdW-DF2, 0.50 (55%) in r²SCAN+rVV10, 0.35 (39%) in optB88-vdW and 0.16 (18%) in RPBE. On average rev-vdW-DF2 put the 7 from the gas 0.56 eV (77%) too low, the 5 splittings on the surface 0.29 eV (31%) too low and the 3 recombinations 0.28 eV (22%) too high. In rev-vdW-DF2, 29 differences between them of over 0.2 eV (0.87 on average) were 58% off, and 86% had the right sign. So rev-vdW-DF2 missed our pass mark (0.2 eV and 25%, with differences under 50% off and 85% right in sign). RPBE met it. Trends between faces are barely tested. No measured case had a halogen, a precursor or a large ligand, or was on Mo or a silicide.", "A random 162 steps were searched again on PET-MAD alone, about three times as hard and from another seed. In rev-vdW-DF2 its top was over 0.1 eV lower (about 14% of a typical barrier) in 24, and that much higher in 11. Only 10 of the lower ones were converged saddles that lead to the products, and those were at most 0.5 eV lower.", "As a test of the program alone, VASP made r²SCAN+rVV10 single points on the same structures for 1099 steps of smaller fragments without spin. Its barriers differed from our DFT code's by a mean 0.004 eV (0.6% of their mean size), and by at most 0.03."], "outcome": "The top is a saddle that was converged on DFT's forces, with a negative curvature along its mode. DFT relaxations from its two sides gave the structures before and after it. Those could stop at 0.05 eV/Å, so either may be a shelf and no true minimum.", "top_above_the_reactants_eV": {"rev-vdW-DF2": 0.71, "r²SCAN+rVV10": 0.88, "optB88-vdW": 0.75, "RPBE": 0.72, "range": "0.17 eV, 22% of their mean size (0.17 eV without RPBE)"}, "reaction_energy_eV": {"rev-vdW-DF2": -0.41, "r²SCAN+rVV10": -0.31, "optB88-vdW": -0.39, "RPBE": -0.5, "range": "0.19 eV, 47% of their mean size (0.10 eV without RPBE)", "signs": "agree"}, "rates": {"about": "By transition-state theory, at kT/h over the highest in free energy of the top and the two sides, with no tunnelling, diffusion or count of equivalent paths. Where two fragments meet, a constant is per site, and is to be multiplied by both coverages. The adsorbate's atoms vibrate harmonically on a rigid slab, with imaginary modes and those under 50 cm⁻¹ raised to that, which understates the entropy of what is loosely bound.", "°C": [200, 300, 400], "forward": {"rev-vdW-DF2_zero_point_change_to_the_top_eV": -0.13, "rev-vdW-DF2_prefactor_over_the_top_at_300_°C_per_s": "2.3e+12", "log10_rate_constant_per_s": {"rev-vdW-DF2": [6.1, 7.2, 8.0], "r²SCAN+rVV10": [4.3, 5.7, 6.7], "optB88-vdW": [5.7, 6.9, 7.7], "RPBE": [6.0, 7.1, 7.9], "range": [1.8, 1.5, 1.3], "range_without_RPBE": [1.8, 1.5, 1.3]}}, "backward": {"rev-vdW-DF2_zero_point_change_to_the_top_eV": -0.1, "rev-vdW-DF2_prefactor_over_the_top_at_300_°C_per_s": "1.3e+12", "log10_rate_constant_per_s": {"rev-vdW-DF2": [1.3, 3.1, 4.4], "r²SCAN+rVV10": [0.5, 2.5, 3.9], "optB88-vdW": [1.0, 2.9, 4.3], "RPBE": [0.1, 2.2, 3.7], "range": [1.2, 0.9, 0.7], "range_without_RPBE": [0.8, 0.6, 0.5]}}}, "in_rev-vdW-DF2": {"apart": {"CH3C(N)CH2O*": "N to 3 Cu; O to 2 Cu", "O*": "O to 3 Cu", "CH3C(N)CHO*": "N to 3 Cu; O to 1 Cu", "OH*": "O to 3 Cu"}, "along_the_path": {"before": {"eV_against_the_top_on_the_structures_mesh": -0.53, "parting_C7–H9_Å": 1.11, "forming_H9–O11_Å": 3.43, "bonded": "N to 3 Cu; O to 2 Cu; O to 3 Cu"}, "top": {"eV_against_the_top_on_the_structures_mesh": 0.0, "parting_C7–H9_Å": 1.28, "forming_H9–O11_Å": 1.4, "bonded": "N to 3 Cu; O to 1 Cu; O to 3 Cu"}, "after": {"eV_against_the_top_on_the_structures_mesh": -0.97, "parting_C7–H9_Å": 2.82, "forming_H9–O11_Å": 0.97, "bonded": "N to 3 Cu; O to 1 Cu; O to 3 Cu"}}, "at_the_top": {"bonds_to_the_slab_Å": {"N6–Cu(s)": [1.92, 1.93, 2.13], "O10–Cu(s)": [1.92], "O11–Cu(s)": [1.91, 1.93, 2.02]}, "own_bonds_Å": {"C1–C5": 1.5, "C5–N6": 1.3, "C5–C7": 1.49, "C7–H9": 1.28, "C7–O10": 1.34}, "bader_charge_e": -1.73, "bader_charges_e": {"C1": 0.02, "C5": 0.61, "N6": -1.24, "C7": 0.52, "O10": -1.06, "O11": -0.99}, "work_function_eV": {"clean": 5.02, "with_it": 4.6}, "d_band_centre_of_the_bonded_atoms_when_clean_eV": -2.44, "largest_move_of_a_slab_atom_Å": 0.15, "wavenumbers_cm-1": "1015i 69 111 115 129 208 220 290 316 369 387 418 484 519 621 651 884 926 991 1020 1135 1173 1211 1277 1339 1382 1415 1421 1474 2919 2927 2992 3031", "structure_Å": "C1 0.00 0.00 3.48; H2 -0.24 0.58 4.38; H3 0.23 -1.04 3.77; H4 0.91 0.41 3.02; C5 -1.12 0.01 2.48; N6 -0.99 -0.58 1.33; C7 -2.25 0.94 2.75; H8 -2.42 1.12 3.83; H9 -1.54 1.90 2.30; O10 -3.38 0.92 2.04; O11 -0.99 2.64 1.24; Cu(s) -2.27 -1.17 0.03; Cu(s) 0.39 -1.17 0.12; Cu(s) -0.88 1.07 -0.03; Cu(s) -3.56 1.06 0.13; Cu(s) -2.30 3.34 0.05; Cu(s) 0.41 3.33 0.10"}}, "run_times": ["a search for a fragment's poses with the learned potential PET-MAD (74 atoms): 856 s on 16 vCPUs (Intel Xeon).", "a search for a step's saddles with the learned potential PET-MAD (75 atoms): 769 s on 16 vCPUs (AMD EPYC).", "rev-vdW-DF2 search for a saddle and its ends in our DFT code, with the learned potential PET-MAD choosing the steps, 2 runs (75 atoms): 453 to 1,071 s each on 16 vCPUs (AMD EPYC).", "rev-vdW-DF2 relaxation of a slab in our DFT code (64 atoms): 33 s on 16 vCPUs (AMD EPYC).", "rev-vdW-DF2 single point on a slab in our DFT code, with a search for lower electronic states, 3 runs (64 to 75 atoms): 22 to 437 s each on 16 vCPUs (AMD EPYC).", "r²SCAN+rVV10 single point on a slab in our DFT code, with a search for lower electronic states, 2 runs (64 to 75 atoms): 210 to 347 s each on 16 vCPUs (AMD EPYC, Intel Xeon).", "optB88-vdW single point on a slab in our DFT code, with a search for lower electronic states, 2 runs (64 to 75 atoms): 73 to 149 s each on 16 vCPUs (Intel Xeon).", "RPBE single point on a slab in our DFT code, with a search for lower electronic states, 2 runs (64 to 75 atoms): 50 to 87 s each on 16 vCPUs (AMD EPYC, Intel Xeon).", "searches for saddles and their ends with a learned potential, and not DFT (75 atoms): 20 s on one shared H100.", "rev-vdW-DF2 force constants of an adsorbate by finite differences in our DFT code, 2 runs (75 atoms): 621 to 1,337 s each on 16 vCPUs (AMD EPYC, Intel Xeon)."]}